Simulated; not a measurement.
{"formula": "Ba4Y2Cu6O13", "space_group": "Pmmm", "property": "thermal expansion", "method": {"name": "the quasi-harmonic approximation to first order (Grüneisen's relation), by finite displacements in r²SCAN", "program": "The DFT code for the forces and stresses, with our own scripts for the phonons and their sums", "known_error": "In our test of r²SCAN on 24 metals, mostly elements, the mean coefficient near 300 K was typically 10% from the measured one, and nine in ten were within 27%, while along an axis r²SCAN and PBEsol differed by up to 7 × 10⁻⁶/K in seven metals, and by 17 in a layered one."}, "notes": ["The phonons are frozen waves at one special wavevector, in a supercell of 100 atoms, with the crystal pulled and pushed by up to 0.8%.", "The modes and the stiffness are kept as at 0 K, so above 300 K a real crystal's coefficient usually rises further than these do.", "The full quasi-harmonic approximation, which lets the crystal soften as it swells, is no surer than the first order. Here the full approximation takes each frequency as a straight line in the strain. In our test on seven cubic crystals, a fifth to a third of its rise over the first-order value came from that simplification.", "The listed modes are at the volume of 0 K, and their Grüneisen parameters are for pressure from all sides. A single mode's is less sure than a group's, above all at a low frequency.", "In a metal the axes are much less sure than their mean.", "Left out are defects, melting and other changes of phase, and any anharmonicity beyond the modes' shift with strain.", "The spins are held in their order of 0 K at every temperature, so the change of volume as that order is lost, as in Invar, is left out too, as is their heat capacity.", "Heat's excitation of an ion's low-lying d or f levels isn't calculated, so where such levels are unequally filled the axes can be far off.", "In our test of r²SCAN on magnetic metals, the mean coefficient was 1% too high for Fe, 18% too high for Co, 19% too low for Ni (against values from memory), and 2.4 times the measured one for Cr, which is near its Néel point.", "A mean coefficient is over the directions, and at one temperature unless a range is named. The bulk moduli are Reuss's bound. Those at 0 and 300 K are the static lattice's at those temperatures' volumes, so they have only the softening that comes from swelling. The modes are grouped by frequency, and their Grüneisen parameters are weighted by heat capacity. Those, the thermal pressures and any compliances are at the volume of 0 K with zero-point motion, and the mean coefficient is the thermal pressure over three times the modulus there.", "Wavevectors q are in the reciprocal axes of the conventional cell.", "The remaining notes are on the crystal's structure and ground state.", "r²SCAN binds monovalent Cu in oxides too weakly against divalent Cu and the metal, by about 0.1 eV for each Cu atom in our test against measurement. So it makes Cu₂O unstable against CuO and Cu, though the real one is stable.", "Without a U, r²SCAN can turn an insulating oxide or halide with moments into a metal.", "r²SCAN can give a metal moments that are too large, or that the real one lacks, and can choose the wrong order."], "caution": "Some of these results are doubtful; see the notes after them.", "values": {"mean_linear_expansion_at_300_K_1e-6_per_K": 14.3, "expansion_by_axis_at_300_K_1e-6_per_K": {"a": 6.0, "b": 11.2, "c": 26}, "thermal_pressure_by_axis_at_300_K_MPa_per_K": {"a": 4.0, "b": 4.5, "c": 4.2}, "compliances_at_0_K_per_TPa": {"S11": 5.61, "S22": 5.95, "S33": 8.92, "S12": -2.4, "S13": -1.33, "S23": -1.39}, "mean_linear_expansion_by_temperature_1e-6_per_K": {"100 K": 9.0, "200 K": 12.9, "300 K": 14.3, "400 K": 15.0, "500 K": 15.3, "700 K": 15.7, "1000 K": null, "1300 K": null}, "mean_linear_expansion_from_300_to_1000_K_1e-6_per_K": null, "fully_quasi_harmonic_expansion_at_300_K_1e-6_per_K": 16.1, "mean_gruneisen_parameter_at_300_K": 1.66, "mean_frequency_by_third_of_the_modes_cm-1": {"lowest": 109, "middle": 228, "highest": 454}, "gruneisen_parameter_by_third_of_the_modes": {"lowest": 2.3, "middle": 1.4, "highest": 1.0}, "part_of_mean_expansion_by_third_of_the_modes_1e-6_per_K": {"lowest": 7.6, "middle": 4.3, "highest": 2.3}, "thermal_pressure_at_300_K_MPa_per_K": 4.2, "zero_point_swelling_percent_of_volume": 0.71, "volume_at_300_K_Å3_per_atom": 14.14, "density_at_300_K_g_per_cm3": 6.18, "static_bulk_modulus_GPa": 101, "bulk_modulus_at_0_K_GPa": 98, "bulk_modulus_at_300_K_GPa": 92, "heat_capacity_at_constant_pressure_at_300_K_J_per_K_mol_atoms": 21.9, "specific_heat_at_300_K_J_per_g_K": 0.416, "electrons_part_of_heat_capacity_J_per_K_mol_atoms": 0.1, "calculated_wavevectors": [{"at": "q = (1/4, 0, 1/2)", "modes_as_cm-1_and_gruneisen_parameter": [[57, 2.0], [63, 2.8], [68, 4.2], [69, 3.0], [79, 6.2], [84, 1.9], [90, 2.7], [93, 2.2], [98, 2.3], [104, 1.7], [104, 1.9], [107, 0.9], [110, 1.1], [113, 4.8], [117, 2.5], [118, 2.3], [121, 2.7], [124, 1.5], [133, 2.7], [137, 1.5], [146, 1.6], [147, 0.8], [147, 1.7], [149, 1.6], [156, 1.7], [162, 1.1], [162, 0.8], [163, 1.1], [178, 0.99], [180, 1.05], [195, 2.14], [198, 1.69], [198, 2.54], [206, 2.25], [208, 2.64], [210, 2.02], [218, 0.94], [219, 2.02], [219, 1.44], [234, 0.7], [240, 1.95], [250, 1.41], [255, 1.27], [260, 1.25], [262, 0.65], [263, 1.29], [288, 1.44], [305, 1.0], [306, 0.86], [319, 0.94], [330, 1.09], [332, 1.22], [332, 1.11], [344, 1.17], [351, 0.88], [360, 0.73], [362, 1.16], [391, 1.12], [394, 0.96], [394, 1.72], [411, 0.8], [420, 0.76], [435, 1.51], [450, 1.4], [459, 1.25], [480, 0.77], [512, 1.08], [517, 0.73], [533, 0.63], [558, 0.68], [568, 1.22], [577, 0.63], [578, 1.17], [581, 0.79], [670, 0.38]]}]}, "measured": ["Measured: volume 13.92 Å³/atom (diffraction)."], "structure": {"cell": {"a": 3.867, "b": 7.659, "c": 11.747}, "sites": [["Ba", "4u", 0, 0.2436, 0.3119], ["Y", "2m", 0, 0.251, 0], ["Cu", "1d", 0.5, 0, 0.5], ["Cu", "1h", 0.5, 0.5, 0.5], ["Cu", "2s", 0.5, 0, 0.1399], ["Cu", "2t", 0.5, 0.5, 0.1404], ["O", "1c", 0, 0, 0.5], ["O", "2q", 0, 0, 0.122], ["O", "2r", 0, 0.5, 0.1218], ["O", "2s", 0.5, 0, 0.3413], ["O", "2t", 0.5, 0.5, 0.3491], ["O", "4v", 0.5, 0.2501, 0.1215]], "relaxed_in": "r²SCAN", "starting_structure": "a calculated one from the Materials Project"}, "ground_state": {"method": "r²SCAN", "program": "dft", "energy_above_hull_meV_per_atom": 4, "magnetic_order": "antiferromagnetic"}, "notes_on_the_results": {"notes": ["The wavevectors were chosen by the learned potential PET-OMat, which gives 21.8 × 10⁻⁶/K for the mean coefficient at 300 K, on a structure that the potential relaxed and DFT didn't. DFT's coefficient is far from that, so how much is missed by sampling so few wavevectors isn't known.", "By 1000 K its length along an axis has changed by over 1.7%, beyond which this first-order theory isn't trusted. At face value, and if the crystal stays solid, its mean coefficients in 10⁻⁶/K are 15.9 at 1000 K, 16.0 at 1300 K and an average of 15.5 from 300 to 1000 K, none of which is counted as a result.", "The Grüneisen parameter of each group of modes may be off by 0.4 or more.", "No mode at these wavevectors has a negative Grüneisen parameter.", "In DFT the crystal has no imaginary mode at the wavevectors that were calculated for these numbers, near the volume that zero-point motion gives it. The electrons are smeared by 0.25 eV, which can hide an instability that comes from states near the Fermi level. The crystal is stable throughout the zone in the learned potential PET-OMat, on a structure that the potential relaxed and DFT didn't.", "A separate calculation of its harmonic spectrum, by frozen waves, found no imaginary mode at its own wavevectors.", "The remaining notes are on the crystal's structure and ground state.", "Learned potentials relaxed some other structures of this formula and put them higher, and DFT didn't calculate them, so one may still be lower."]}, "run_times": {"this_property": ["The learned potential PET-OMat, relaxation, and quasi-harmonic phonons in supercells (25-atom unit cell): 7.2 min on 4 vCPUs (AMD EPYC).", "r²SCAN single point, 110 runs (spin-polarised): from 43 s (50 atoms, 72 k-points) to 24 min (100 atoms, 30 k-points) on 16 vCPUs, summing to 14 h.", "Together these used 229 vCPU-hours."]}}